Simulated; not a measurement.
{"formula": "W3Se4S2", "space_group": "P-6m2", "property": "Raman spectrum", "method": {"name": "harmonic modes at Γ, from force constants by displacements in r²SCAN+rVV10, and Born charges and Raman tensors by perturbation theory in r²SCAN, with Placzek's formula for a powder's areas at 532 nm and 300 K, off resonance", "program": "The DFT code, with our own scripts for the modes, their symmetries and their areas", "known_error": "In our tests on 40 insulators, half of 110 measured Raman lines were met within 1.4%, and nine in ten within 7%; the line of largest area was the one that is measured strongest in 8 of 10 crystals (whose spectra we took from memory), and no efficiency was set against a measured one."}, "notes": ["Strongest means of largest area. Widths aren't calculated, and a narrow line may stand taller.", "Only a few kinds of bond are examined in naming a mode's motion, so it may also stretch others.", "Polar modes are given at their transverse frequencies, with only the Raman area that is scattered within about 15 cm⁻¹ of those. Their longitudinal and oblique waves scatter at other frequencies, and are left out of the lines, the total and the shares.", "Stability away from Γ wasn't calculated.", "The values leave out spin–orbit coupling.", "The remaining notes are on the crystal's structure and ground state.", "With spin–orbit coupling a gap in r²SCAN+rVV10 is usually too narrow, so it needn't be nearer the real one than the gap without."], "caution": "Some of these results are doubtful; see the notes after them.", "structure": {"cell": {"a": 3.253, "c": 20.001}, "sites": [["W", "1a", 0, 0, 0], ["W", "2h", "1/3", "2/3", 0.3197], ["Se", "2g", 0, 0, 0.2356], ["Se", "2g", 0, 0, 0.4038], ["S", "2h", "1/3", "2/3", 0.0768]], "relaxed_in": "r²SCAN+rVV10", "starting_structure": "a calculated one from the Alexandria database"}, "values": {"lines_allowed_by_symmetry": 12, "strongest_line_cm-1": 254, "strongest_line_percent_of_area": 47, "strongest_line_efficiency_1e-9_per_cm_per_sr": 1800, "total_efficiency_1e-9_per_cm_per_sr": 3700, "lines": [{"frequency_cm-1": 4, "symmetry": "E″", "area_percent_of_strongest": null, "kinetic_energy_and_motion": "W 54%, Se 46%"}, {"frequency_cm-1": 21, "symmetry": "E′", "area_percent_of_strongest": null, "kinetic_energy_and_motion": "W 69%, S 19%"}, {"frequency_cm-1": 29, "symmetry": "A1′", "area_percent_of_strongest": null, "kinetic_energy_and_motion": "W 54%, Se 46%"}, {"frequency_cm-1": 176, "symmetry": "E″", "area_percent_of_strongest": "<1", "kinetic_energy_and_motion": "Se 100%"}, {"frequency_cm-1": 177, "symmetry": "E′", "area_percent_of_strongest": "<1", "kinetic_energy_and_motion": "Se 100%"}, {"frequency_cm-1": 251, "symmetry": "E″", "area_percent_of_strongest": "<1", "kinetic_energy_and_motion": "Se 54%, W 46%; stretches W–Se"}, {"frequency_cm-1": 251, "symmetry": "E′", "area_percent_of_strongest": 26, "kinetic_energy_and_motion": "Se 54%, W 46%; stretches W–Se"}, {"frequency_cm-1": 254, "symmetry": "A1′", "area_percent_of_strongest": 100, "kinetic_energy_and_motion": "Se 100%; stretches W–Se"}, {"frequency_cm-1": 288, "symmetry": "E″", "area_percent_of_strongest": "<1", "kinetic_energy_and_motion": "S 100%; stretches W–S"}, {"frequency_cm-1": 314, "symmetry": "A1′", "area_percent_of_strongest": "<1", "kinetic_energy_and_motion": "Se 54%, W 46%; stretches W–Se"}, {"frequency_cm-1": 342, "symmetry": "E′", "area_percent_of_strongest": 65, "kinetic_energy_and_motion": "S 74%, W 26%; stretches W–S"}, {"frequency_cm-1": 419, "symmetry": "A1′", "area_percent_of_strongest": 20, "kinetic_energy_and_motion": "S 100%; stretches W–S"}], "optical_modes_by_where_symmetry_allows_them": {"Raman": "4A1′ + 4E″", "infrared": "4A2″", "Raman and infrared": "4E′"}, "mean_electronic_permittivity": 10.92}, "ground_state": {"method": "r²SCAN+rVV10", "program": "dft", "energy_above_hull_meV_per_atom": 21, "magnetic_order": "none"}, "notes_on_the_results": {"notes": ["Its lines under 50 cm⁻¹ aren't counted among the strongest, in the shares or in the efficiencies. They lie close to the laser's own line, and their areas go nearly as the inverse square of an unsure frequency. As calculated, and in percent of the strongest line above 50 cm⁻¹, those areas are 64 at 4, 10 at 21 and 5 at 29 cm⁻¹.", "In the vibration at 254 cm⁻¹, with the largest move of an atom taken as 0.1 Å, the first-order changes of length include +0.07 Å for W–Se (2.52 Å long).", "For the three strongest lines above 50 cm⁻¹, the sites with at least 15% of the kinetic energy are: Se1 (50%) and Se2 (50%) in the A1′ line at 254 cm⁻¹; S (74%) and W1 (26%) in the E′ line at 342 cm⁻¹; W2 (46%), Se2 (27%) and Se1 (27%) in the E′ line at 251 cm⁻¹. An element's sites are numbered in the structure's order.", "With a least direct gap of only 0.87 eV in r²SCAN+rVV10, the Raman strengths are rough, and in our test a gap of 1.2 eV gave ZnO the wrong strongest line. They grow fast as a gap narrows, so any error in the gap shows in them, and a laser of 2.33 eV that is near the real gap, or above it, gives other strengths, by resonance.", "The lowest frequency is too near zero to tell whether the crystal would distort, since for such a vibration a real one under 20 cm⁻¹ can't be told from an imaginary one.", "The remaining notes are on the crystal's structure and ground state.", "In a separate calculation of its elastic constants at 0 K, a strain lowered the structure's energy, so it came out mechanically unstable. These values are for it undistorted.", "At its size, the gap in r²SCAN+rVV10 is typically 20 to 40% too narrow, by our tests, and can be under half the real one."]}, "run_times": {"this_property": ["r²SCAN+rVV10 finite-difference Γ-point phonons with their ground state (9 atoms, 200 k-points): 58 s on 16 vCPUs (AMD EPYC).", "r²SCAN DFPT permittivity and Born charges with their ground state (9 atoms, 200 k-points, further k-points of its own for the field's response): 26 s on 16 vCPUs (AMD EPYC).", "r²SCAN DFPT Raman tensors and χ⁽²⁾ with their ground state (9 atoms, 98 k-points, 588-point k-mesh for the density and further k-points of its own for the field's response): 5.1 min on 16 vCPUs (AMD EPYC).", "Together these used 1.7 vCPU-hours."]}}